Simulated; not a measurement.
{"step": "COOH* → CO2* + H*", "face": "Mo₃Si(110)", "about": "Part of a network of reactions for the thermal atomic layer deposition of Mo3Si on itself. The slab was cut from the crystal at rev-vdW-DF2's lattice (a = 4.891 Å), and is 6.7 Å thick, with its lowest 44% of atoms held and Si outermost. In rev-vdW-DF2 it had the lowest surface energy of 15 endings of 5 low-index faces that aren't polar, each in its smallest cell, at chemical potentials midway between those of the film's equilibria with its two neighbouring solids. In rev-vdW-DF2's tests of this slab with Cl, CO and an adatom, a finer k-mesh than the energies' moved an energy of adsorption by up to 0.008 eV (0.5%), a wider cell (where the site was the same) by 0.005 eV (0.3%), and more held layers by 0.05 eV (3.1%), where the percentages are of those energies' mean size.", "method": "Plane-wave PAW DFT in our DFT code. rev-vdW-DF2 made the structures and vibrations, from starts that learned potentials proposed, and r²SCAN+rVV10, optB88-vdW and RPBE are single points on those structures. optB88-vdW is close kin to rev-vdW-DF2, so their agreement shows little, and RPBE has no dispersion, so it binds large fragments too weakly. A star marks what is adsorbed. Each fragment is alone in its cell on a clean face, where a film that grows is crowded and rough. Energies are electronic, with no zero-point energy unless they say so. The slab is Mo48Si24, with its lowest 32 atoms held, in a cell of 1.35 nm² by 22.5 Å, with a dipole correction. Its k-mesh is 2×2 shifted for structures and 3×3 shifted for energies, which are extrapolated from a Gaussian smearing of 0.2 eV. Each energy had a search for lower electronic states. rev-vdW-DF2's also tested for a magnet, and the other methods have spin only where it found one. Wavenumbers are with the slab held still, so by the reduced mass the stretch of a bond to one of its atoms is too low, by up to about half where that atom is much the lighter. Reactants and products are each at their lowest found, and apart, from runs that aren't among those timed here. Atoms count as bonded within 1.22 times the sum of their covalent radii plus 0.1 Å, and hollows of different stacking aren't told apart.", "search": "The learned potential PET-MAD began 18 scans and 40 guesses with the bonds half made, and refined the lowest, which it also tried at 24 other places. Another learned potential climbed from 32 copies of the lowest tops. DFT tried 3 of the lowest paths, and a lower one may exist. Moves between sites and conformers are taken to be faster than the step. One calculator jumped between all these structures, which is the likely cause of any warning on its trajectory's energy.", "known_errors": ["Against 15 barriers of small molecules on Ru, Rh, Ir and NiAl, derived from measurements (three are those of functionals that match molecular beams, one of them RPBE), the mean absolute error was 0.41 eV (46% of the mean size) in rev-vdW-DF2, 0.50 (55%) in r²SCAN+rVV10, 0.35 (39%) in optB88-vdW and 0.16 (18%) in RPBE. On average rev-vdW-DF2 put the 7 from the gas 0.56 eV (77%) too low, the 5 splittings on the surface 0.29 eV (31%) too low and the 3 recombinations 0.28 eV (22%) too high. In rev-vdW-DF2, 29 differences between them of over 0.2 eV (0.87 on average) were 58% off, and 86% had the right sign. So rev-vdW-DF2 missed our pass mark (0.2 eV and 25%, with differences under 50% off and 85% right in sign). RPBE met it. Trends between faces are barely tested. No measured case had a halogen, a precursor or a large ligand, or was on Mo or a silicide.", "A random 162 steps were searched again on PET-MAD alone, about three times as hard and from another seed. In rev-vdW-DF2 its top was over 0.1 eV lower (about 14% of a typical barrier) in 24, and that much higher in 11. Only 10 of the lower ones were converged saddles that lead to the products, and those were at most 0.5 eV lower.", "As a test of the program alone, VASP made r²SCAN+rVV10 single points on the same structures for 1099 steps of smaller fragments without spin. Its barriers differed from our DFT code's by a mean 0.004 eV (0.6% of their mean size), and by at most 0.03."], "outcome": "The top is a saddle that was converged on DFT's forces, with a negative curvature along its mode. DFT relaxations from its two sides gave the structures before and after it. Those could stop at 0.05 eV/Å, so either may be a shelf and no true minimum.", "top_above_the_reactants_eV": {"rev-vdW-DF2": 0.92, "r²SCAN+rVV10": 0.93, "optB88-vdW": 0.95, "RPBE": 1.14, "range": "0.22 eV, 22% of their mean size (0.03 eV without RPBE)"}, "reaction_energy_eV": {"rev-vdW-DF2": 0.07, "r²SCAN+rVV10": 0.07, "optB88-vdW": 0.09, "RPBE": 0.34, "range": "0.27 eV, 189% of their mean size (0.02 eV without RPBE)", "signs": "agree"}, "rates": {"about": "By transition-state theory, at kT/h over the highest in free energy of the top and the two sides, with no tunnelling, diffusion or count of equivalent paths. Where two fragments meet, a constant is per site, and is to be multiplied by both coverages. The adsorbate's atoms vibrate harmonically on a rigid slab, with imaginary modes and those under 50 cm⁻¹ raised to that, which understates the entropy of what is loosely bound.", "°C": [200, 300, 400], "forward": {"rev-vdW-DF2_zero_point_change_to_the_top_eV": -0.2, "rev-vdW-DF2_prefactor_over_the_top_at_300_°C_per_s": "2.1e+12", "log10_rate_constant_per_s": {"rev-vdW-DF2": [4.6, 6.0, 7.0], "r²SCAN+rVV10": [4.6, 6.0, 7.0], "optB88-vdW": [4.4, 5.8, 6.8], "RPBE": [2.3, 4.1, 5.3], "range": [2.3, 1.9, 1.7], "range_without_RPBE": [0.2, 0.2, 0.2]}}, "backward": {"rev-vdW-DF2_zero_point_change_to_the_top_eV": -0.07, "rev-vdW-DF2_prefactor_over_the_top_at_300_°C_per_s": "9.6e+12", "log10_rate_constant_per_s": {"rev-vdW-DF2": [4.6, 6.1, 7.2], "r²SCAN+rVV10": [4.5, 6.0, 7.1], "optB88-vdW": [4.6, 6.1, 7.2], "RPBE": [5.1, 6.6, 7.6], "range": [0.6, 0.6, 0.5], "range_without_RPBE": [0.1, 0.1, 0.1]}}}, "in_rev-vdW-DF2": {"apart": {"COOH*": "O to 1 Si; C to 1 Mo and 1 Si", "H*": "H to 3 Mo", "CO2*": "O to 1 Mo (×2); C to 2 Mo and 1 Si"}, "along_the_path": {"before": {"eV_against_the_top_on_the_structures_mesh": -0.53, "parting_O3–H4_Å": 0.99, "bonded": "O to 1 Mo (×2); C to 1 Mo and 1 Si"}, "top": {"eV_against_the_top_on_the_structures_mesh": 0.0, "parting_O3–H4_Å": 1.31, "bonded": "O to 1 Mo (×2); C to 2 Mo and 1 Si; H to 1 Si"}, "after": {"eV_against_the_top_on_the_structures_mesh": -0.93, "parting_O3–H4_Å": 2.71, "bonded": "O to 1 Mo (×2); C to 2 Mo and 1 Si; H to 1 Si"}}, "at_the_top": {"bonds_to_the_slab_Å": {"O1–Mo(s)": [2.12], "C2–Si(s)": [1.91], "C2–Mo(s)": [2.42, 2.67], "O3–Mo(s)": [2.27], "H4–Si(s)": [1.8]}, "own_bonds_Å": {"O1–C2": 1.29, "C2–O3": 1.35}, "bader_charge_e": -1.4, "bader_charges_e": {"O1": -1.08, "C2": 0.59, "O3": -1.04, "H4": 0.13}, "work_function_eV": {"clean": 4.7, "with_it": 4.92}, "d_band_centre_of_the_bonded_atoms_when_clean_eV": -0.28, "largest_move_of_a_slab_atom_Å": 0.19, "wavenumbers_cm-1": "1359i 162 242 286 314 354 511 657 819 1044 1150 1289", "structure_Å": "O1 0.00 0.00 1.58; C2 0.83 -0.95 1.30; O3 0.51 -2.21 1.67; H4 -0.74 -2.32 1.30; Mo(s) -0.26 0.24 -0.51; Mo(s) 0.51 -2.90 -0.49; Si(s) 2.22 -0.70 0.01; Si(s) -1.99 -2.10 0.03"}}, "run_times": ["a search for a fragment's poses with the learned potential PET-MAD (76 atoms): 528 s on 16 vCPUs (AMD EPYC).", "a search for a step's saddles with the learned potential PET-MAD (76 atoms): 901 s on 16 vCPUs (AMD EPYC).", "rev-vdW-DF2 search for a saddle and its ends in our DFT code, with the learned potential PET-MAD choosing the steps (76 atoms): 981 s on 16 vCPUs (AMD EPYC).", "rev-vdW-DF2 relaxation of a slab in our DFT code (72 atoms): 31 s on 16 vCPUs (AMD EPYC).", "rev-vdW-DF2 single point on a slab in our DFT code, with a search for lower electronic states, 3 runs (72 to 76 atoms): 19 to 380 s each on 16 vCPUs (AMD EPYC).", "r²SCAN+rVV10 single point on a slab in our DFT code, with a search for lower electronic states, 2 runs (72 to 76 atoms): 95 to 166 s each on 16 vCPUs (AMD EPYC).", "optB88-vdW single point on a slab in our DFT code, with a search for lower electronic states, 2 runs (72 to 76 atoms): 30 to 76 s each on 16 vCPUs (AMD EPYC).", "RPBE single point on a slab in our DFT code, with a search for lower electronic states, 2 runs (72 to 76 atoms): 39 to 50 s each on 16 vCPUs (AMD EPYC).", "searches for saddles and their ends with a learned potential, and not DFT (76 atoms): 23 s on one shared H100.", "rev-vdW-DF2 force constants of an adsorbate by finite differences in our DFT code (76 atoms): 379 s on 16 vCPUs (AMD EPYC)."]}